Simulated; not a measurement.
{"property": "XPS core-level shifts at a defect", "host": "bixbyite Sc₂O₃", "formula": "Sc2O3", "space_group": "Ia-3", "defect": "F on a site of O next to F on a site of O", "symbol": "F_O–F_O(-2)", "charge": -2, "series": ["Core-level shifts of F in bixbyite Sc₂O₃", "Core-level shifts of the host's atoms around a guest on a site of O next to F on a site of O in bixbyite Sc₂O₃"], "method": "Every value is calculated by DFT, and not measured, in the plane-wave PAW program VASP 6.6.1. The cell has 160 sites, on a lattice from r²SCAN in our DFT code, with one mean-value k-point, a cutoff of 410 eV and the PAW files F, O and Sc_sv. The start is the lowest state of this charge in an earlier search of many sites, shapes and spins, in r²SCAN and HSE06. Its relaxation is in the meta-GGA r²SCAN, as a closed shell. That state's bonds, charges and core levels are used to choose at most three atoms, within 5.5 Å of the defect. On that structure, r²SCAN, the screened hybrid HSE06 and the GGA PBEsol give each one's binding energy as the difference of two total energies (ΔSCF), without and with a whole core hole. Its electron leaves the cell, the valence electrons relax, and the atoms and the other core electrons are held. The hole has no spin, and there is no spin–orbit coupling. Such an energy holds a constant of the PAW file, so only its shift is given, from a reference in the same supercell. Our own code aligns each cell with the perfect one by its far atoms' core levels, and takes out the potential of a charged defect's images, as Kumagai and Oba's point charges (Phys. Rev. B 89, 195205) in the crystal's calculated static permittivity. Bader charges are from critic2, with the smooth valence density summed in the whole density's basins, so they can differ from all-electron ones. The warm-ups start from neutral atoms' density, which in a charged cell draws a harmless warning from VASP's mixer (BRMIX).", "definitions": "A positive shift is to a higher binding energy. It's that between two peaks of one sample, with one Fermi level, in the limit of few defects. A defect that moves the Fermi level also moves all the peaks together, which isn't counted. A charged defect's own potential is counted, with no screening by free carriers or by a nearby defect of the other sign. The initial-state part is from the Kohn–Sham core level in the ground state, and the screening part is the rest, which is negative where the electrons screen the hole better than at the reference. The final state is the one that an SCF with a closed shell reached, and there are no satellites, widths or intensities. Few atoms lie beside a dilute defect, so a shift doesn't show that its peak could be seen. A small v is a vacancy.", "lab_check": "This method missed its lab check, whose mark was a mean miss of 25%. On 36 shifts of a host's atom with one or two known bonds changed, r²SCAN's mean miss was 0.63 eV, or 56% of the measured shifts' mean size (59% in HSE06 and 52% in PBEsol). Of the 34 that were measured at 0.3 eV or more, it gave 33 the right sign and 1 almost no shift, but it gave the smaller shift of Si–H in silicon the wrong sign. All are lines of O, C, Si, Ge or As, so no metal's line was checked, and none was measured at a lone defect in a bulk crystal. They are of the same bond at a surface, at an interface or in a film, where its strain, screening and charge differ. Our shift was too large in 13 of the 14 where our defect was charged (mostly O–H), and too small in 15 of the 22 where it was neutral. On 6 shifts between two forms of a guest, mostly in heavily doped or implanted samples, r²SCAN's mean miss was 2.55 eV (89%), with every sign right. Most of that miss is from two shifts in SiO₂ between forms of opposite charge, which it made about 2.5 times too large.", "known_error": "In our tests in r²SCAN, a cell about twice as large moved 35 shifts at 16 charged defects by a mean 0.02 eV (1.5% of their mean size) and at most 0.08, and 12 shifts at 6 neutral ones by a mean 0.04 eV (6%) and at most 0.15, at a deep defect in silicon. A cutoff of 600 eV with harder PAW files for the light elements moved 20 shifts by a mean 0.01 eV (0.7%). Like atoms' core levels in the perfect cells differ by up to 0.04 eV, and mostly by under 0.01, so a shift of under 0.1 eV means little. Searching 61 defects again, with three times the random moves, found a lower state at 7 of their 183 stable charges (4%).", "notes": ["In r²SCAN 0.07 electrons lie in Bader basins with no nucleus, in the vacancy or in bonds, and no atom's charge counts them."], "lines": [{"line": "F 1s", "atom": "F1", "which": "the defect's own F", "neighbours_in_r²SCAN": "3 Sc at 2.13 to 2.19 Å, 1 F at 2.38 Å and 3 O at 2.40 to 2.74 Å", "Bader_charge_in_r²SCAN_e": -0.83, "against": "the line of F_O(+1) in the same crystal", "shift_eV": {"r²SCAN": -2.42, "HSE06": -2.58, "PBEsol": -2.21}, "agreement_between_methods": "The three methods agree on the sign. They span 0.37 eV, or 15% of their mean size.", "parts_in_r²SCAN_eV": {"initial_state": -2.18, "screening": -0.24}, "alignment_and_images_included_in_r²SCAN_eV": -0.57, "reference_sites_in_r²SCAN": [{"neighbours": "4 Sc at 2.18 to 2.31 Å and 5 O at 2.69 to 2.75 Å", "Bader_charge_e": -0.84}]}, {"line": "F 1s", "atom": "F2", "which": "the defect's own F", "neighbours_in_r²SCAN": "3 Sc at 2.04 to 2.19 Å, 1 F at 2.38 Å and 2 O at 2.59 to 2.64 Å", "Bader_charge_in_r²SCAN_e": -0.81, "against": "the line of F_O(+1) in the same crystal", "shift_eV": {"r²SCAN": -1.36, "HSE06": -1.4, "PBEsol": -1.29}, "agreement_between_methods": "The three methods agree on the sign. They span 0.11 eV, or 8% of their mean size.", "parts_in_r²SCAN_eV": {"initial_state": -1.32, "screening": -0.04}, "alignment_and_images_included_in_r²SCAN_eV": -0.56, "reference_sites_in_r²SCAN": [{"neighbours": "4 Sc at 2.18 to 2.31 Å and 5 O at 2.69 to 2.75 Å", "Bader_charge_e": -0.84}]}, {"line": "Sc 2p", "atom": "Sc3", "which": "the Sc whose bonds the defect changes most, or one of several such, which is on or near a site of its own, 1.9 Å from the nearest part of the defect", "neighbours_in_r²SCAN": "4 O at 2.05 to 2.27 Å and 1 F at 2.13 Å", "Bader_charge_in_r²SCAN_e": 1.39, "against": "the line of Sc on the same kind of site in the perfect crystal", "shift_eV": {"r²SCAN": -3.09, "HSE06": -3.68, "PBEsol": -2.7}, "shift_from_the_mean_line_of_all_its_sites_eV": {"r²SCAN": -3.12, "HSE06": -3.71, "PBEsol": -2.72}, "agreement_between_methods": "The three methods agree on the sign. They span 0.98 eV, or 31% of their mean size.", "parts_in_r²SCAN_eV": {"initial_state": -1.48, "screening": -1.61}, "alignment_and_images_included_in_r²SCAN_eV": -0.36, "reference_sites_in_r²SCAN": [{"share": 0.25, "neighbours": "6 O at 2.12 Å", "Bader_charge_e": 2.08, "shift_from_the_mean_eV": 0.07}, {"is_this_atom's": true, "share": 0.75, "neighbours": "6 O at 2.08 to 2.16 Å", "Bader_charge_e": 2.07, "shift_from_the_mean_eV": -0.02}]}], "structure_in_r²SCAN": {"shape": "One F lies between the sites, with 3 Sc at 2.13 to 2.19 Å, 1 F at 2.38 Å and 3 O at 2.40 to 2.74 Å. One F lies 0.57 Å from a 4-fold site of O, with 3 Sc at 2.04 to 2.19 Å, 1 F at 2.38 Å and 2 O at 2.59 to 2.64 Å. A 4-fold site of O is empty, 1.97 Å from the F and 3.99 Å from the F. Those two atoms are 2.39 Å apart.", "largest_force_eV_per_Å": 0.03, "triplet_above_the_closed_shell_at_this_structure_and_k_point_eV": 0.43, "nearest_and_most_shifted_atoms": {"columns": "atom, x, y and z (Å from the defect's middle), Bader charge (e), and initial-state shift (eV; F 1s, O 1s and Sc 2p) from its own site in the perfect crystal, or for one of the defect's own atoms from its reference", "rows": ["F1 0.195 0.515 -0.236 -0.83 -2.18", "F2 1.415 -1.533 -0.150 -0.81 -1.32", "Sc3 -0.767 -0.244 1.502 +1.39 -1.48", "Sc4 1.932 -2.719 1.425 +2.08 -0.24", "Sc5 -0.850 2.224 -1.073 +1.88 -0.91", "Sc6 -2.926 2.217 1.435 +1.40 -1.38", "Sc7 1.878 -0.021 -1.527 +2.09 -0.11", "Sc8 -3.037 -0.139 -0.779 +1.83 -0.92", "Sc9 -0.223 -2.610 -1.133 +2.08 -0.03", "O10 0.639 1.476 -2.395 -1.35 -0.65", "O11 0.661 1.012 2.263 -1.37 -0.58", "O12 0.509 -3.899 0.396 -1.39 -0.25", "O13 0.508 -1.285 -2.613 -1.39 -0.26", "O14 -1.649 -1.589 -0.028 -1.41 -0.37", "O15 -2.028 3.642 0.051 -1.41 -0.46", "O16 -2.048 0.899 -2.286 -1.40 -0.35", "Sc17 -0.293 2.189 3.679 +1.91 -1.06", "Sc18 -2.872 -0.022 4.054 +1.91 -0.99", "Sc19 1.934 2.330 -3.653 +2.06 -0.58"]}, "references": {"F_O(+1)": "One F lies on a 4-fold site of O, with 4 Sc at 2.18 to 2.31 Å and 5 O at 2.69 to 2.75 Å."}, "primitive_cell_Å": ["4.9169 4.9169 4.9169", "4.9169 -4.9169 -4.9169", "-4.9169 4.9169 -4.9169"], "supercell_matrix": [[1, 2, 1], [-2, -1, -1], [-1, 0, 1]], "nearest_image_Å": 13.9}, "run_times": ["r²SCAN relaxation in VASP, with core levels and a triplet's single point, 2 runs (160 atoms): 1,325 to 1,519 s each on 16 vCPUs (AMD EPYC).", "r²SCAN relaxation of the perfect cell in VASP, with core levels (160 atoms): 527 s on 16 vCPUs (AMD EPYC).", "r²SCAN single point in VASP, and its Bader charges in critic2, 3 runs (160 atoms): 238 to 337 s each on 16 vCPUs (AMD EPYC, Intel Xeon).", "r²SCAN single points without a core hole and with each, in VASP, from a semilocal warm-up, 4 runs (160 atoms): 602 to 2,484 s each on 16 vCPUs (AMD EPYC).", "HSE06 single point without a core hole, in VASP, from a semilocal warm-up, 3 runs (160 atoms): 1,832 to 2,216 s each on 16 vCPUs (AMD EPYC, Intel Xeon).", "HSE06 single point with a core hole, in VASP, from a semilocal warm-up, 7 runs (160 atoms): 1,684 to 2,953 s each on 16 vCPUs (AMD EPYC, Intel Xeon).", "PBEsol single points without a core hole and with each, in VASP, from a semilocal warm-up, 4 runs (160 atoms): 275 to 1,672 s each on 16 vCPUs (AMD EPYC, Intel Xeon).", "PBEsol single point without a core hole, in VASP, from a semilocal warm-up (160 atoms): 157 s on 16 vCPUs (AMD EPYC)."]}